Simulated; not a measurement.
{"formula": "C4H4CdCl2N6", "space_group": "C2/c", "property": "one free layer's structure and bands, and the energy to peel it off the crystal", "method": {"name": "r²SCAN+rVV10, with HSE06 for the gap that is marked so", "program": "dft", "known_error": "In our tests its exfoliation energies lay within the wide scatter of measurements for three crystals and 35% under the one measurement for a fourth, the gaps of 11 monolayers were on average a fifth narrower than tunnelling spectra give on a substrate (which itself narrows them), and the ionisation energies of three dichalcogenides were within 0.15 eV of the usual values on a substrate, so that with the narrow gaps their affinities came out 0.4 to 0.6 eV too large, while wide-gap BN's ionisation energy was 1.5 eV too small. Those tests were all without HSE06."}, "notes": ["The layer's values leave out spin–orbit coupling.", "The shortest contact between the crystal's layers is N–H.", "The layer was relaxed with about 14 Å of vacuum between its images, keeping its symmetry, and wasn't tested for distortions or unstable vibrations. Its cell is converged to about 0.3% by its stress, with any steps made between relaxations in fixed cells.", "The space group and the ground state are the bulk crystal's, as are the sizes of the errors in the later notes, though their warnings about the method hold for the layer too.", "The remaining notes are on the crystal's structure and ground state.", "The gap in r²SCAN+rVV10 is typically 20 to 30% too narrow, by our tests."], "caution": "Some of these results are doubtful; see the notes after them.", "values": {"exfoliation_energy_meV_per_Å2": 26.8, "exfoliation_energy_meV_per_atom": 34, "layer_band_gap_eV": 4.51, "layer_gap_is_direct": true, "layer_valence_top_at": "Γ", "layer_conduction_bottom_at": "Γ", "layer_band_gap_hse06_eV": 5.51, "layer_ionisation_energy_eV": 7.29, "layer_electron_affinity_eV": 2.78, "layer_magnetic_order": "none", "layer_thickness_between_outermost_nuclei_Å": 10.56, "layer_strain_when_freed_percent": {"least": -1.2, "greatest": 1.0}, "layer_spacing_in_the_crystal_Å": 10.23, "shortest_contact_between_layers_Å": 2.28}, "structure": {"free_layer": {"layer_group_in_its_standard_setting": "p2/b11", "cell": {"a": 6.192, "b": 13.872, "gamma": 90.0}, "columns": ["element", "x", "y", "height_Å"], "atoms": [["Cd", 0.3369, 0.109, -0.018], ["Cd", 0.6631, 0.609, -0.018], ["Cd", 0.3369, 0.391, 0.018], ["Cd", 0.6631, 0.891, 0.018], ["C", 0.3162, 0.8278, -4.85], ["C", 0.6838, 0.3278, -4.85], ["C", 0.4927, 0.7272, -3.571], ["C", 0.5073, 0.2272, -3.571], ["C", 0.0226, 0.6779, -2.495], ["C", 0.9774, 0.1779, -2.495], ["C", 0.0247, 0.8345, -2.284], ["C", 0.9754, 0.3345, -2.284], ["C", 0.0247, 0.6655, 2.284], ["C", 0.9754, 0.1655, 2.284], ["C", 0.0226, 0.8221, 2.495], ["C", 0.9774, 0.3221, 2.495], ["C", 0.4927, 0.7728, 3.571], ["C", 0.5073, 0.2728, 3.571], ["C", 0.3162, 0.6722, 4.85], ["C", 0.6838, 0.1722, 4.85], ["N", 0.4857, 0.3238, -5.278], ["N", 0.5143, 0.8238, -5.278], ["N", 0.374, 0.2596, -4.471], ["N", 0.626, 0.7596, -4.471], ["N", 0.2938, 0.7673, -3.773], ["N", 0.7062, 0.2673, -3.773], ["N", 0.1199, 0.7599, -2.934], ["N", 0.8801, 0.2599, -2.934], ["N", 0.1274, 0.2018, -1.638], ["N", 0.8727, 0.7018, -1.638], ["N", 0.1272, 0.3, -1.518], ["N", 0.8728, 0.8, -1.518], ["N", 0.1272, 0.2, 1.518], ["N", 0.8728, 0.7, 1.518], ["N", 0.1274, 0.2982, 1.638], ["N", 0.8727, 0.7982, 1.638], ["N", 0.1199, 0.7401, 2.934], ["N", 0.8801, 0.2401, 2.934], ["N", 0.2938, 0.7327, 3.773], ["N", 0.7062, 0.2327, 3.773], ["N", 0.374, 0.2404, 4.471], ["N", 0.626, 0.7404, 4.471], ["N", 0.4857, 0.1762, 5.278], ["N", 0.5143, 0.6762, 5.278], ["H", 0.1847, 0.8696, -5.255], ["H", 0.8153, 0.3696, -5.255], ["H", 0.4769, 0.1752, -2.794], ["H", 0.5231, 0.6752, -2.794], ["H", 0.0703, 0.6062, -2.784], ["H", 0.9297, 0.1062, -2.784], ["H", 0.0763, 0.9085, -2.361], ["H", 0.9237, 0.4085, -2.361], ["H", 0.0763, 0.5915, 2.361], ["H", 0.9237, 0.0915, 2.361], ["H", 0.0703, 0.8938, 2.784], ["H", 0.9297, 0.3938, 2.784], ["H", 0.4769, 0.3248, 2.794], ["H", 0.5231, 0.8248, 2.794], ["H", 0.1847, 0.6304, 5.255], ["H", 0.8153, 0.1304, 5.255], ["Cl", 0.4953, 0.9974, -1.888], ["Cl", 0.5047, 0.4974, -1.888], ["Cl", 0.0, 0.0, 0.0], ["Cl", 0.0, 0.5, 0.0], ["Cl", 0.3901, 0.75, 0.0], ["Cl", 0.6099, 0.25, 0.0], ["Cl", 0.4953, 0.5026, 1.888], ["Cl", 0.5047, 0.0026, 1.888]], "relaxed_in": "r²SCAN+rVV10"}, "bulk_crystal": {"cell": {"a": 21.226, "b": 6.269, "c": 13.73, "beta": 105.35}, "sites": [["Cd", "8f", 0.0007, 0.3386, 0.3932], ["C", "8f", 0.1141, 0.0198, 0.7204], ["C", "8f", 0.1216, 0.0088, 0.3825], ["C", "8f", 0.1797, 0.4693, 0.8125], ["C", "8f", 0.2447, 0.2619, 0.1172], ["N", "8f", 0.0744, 0.1303, 0.2328], ["N", "8f", 0.0794, 0.1485, 0.3343], ["N", "8f", 0.1452, 0.0977, 0.8132], ["N", "8f", 0.1906, 0.2576, 0.8337], ["N", "8f", 0.2181, 0.073, 0.1081], ["N", "8f", 0.2341, 0.4261, 0.3466], ["H", "8f", 0.1214, 0.0769, 0.6502], ["H", "8f", 0.1372, 0.0207, 0.963], ["H", "8f", 0.1323, 0.47, 0.2728], ["H", "8f", 0.221, 0.4122, 0.092], ["Cl", "4a", 0, 0, 0], ["Cl", "4e", 0, 0.6125, 0.25], ["Cl", "8f", 0.0932, 0.4967, 0.5409]], "relaxed_in": "r²SCAN+rVV10", "starting_structure": "a measured one from the Crystallography Open Database"}}, "ground_state": {"method": "r²SCAN+rVV10", "program": "dft", "energy_above_hull_meV_per_atom": 323, "magnetic_order": "none"}, "notes_on_the_results": {"notes": ["The layer changes its shape when it's freed, with atoms moving by up to 1.3 Å.", "Where the edges lie is less sure than the gap, since other valleys may come close.", "In HSE06, by the DFT code, at the same positions and without spin–orbit coupling, the layer's gap is 5.51 eV, direct or nearly so. The crystal's gap in HSE06 is 5.46 eV."]}, "run_times": {"this_property": ["r²SCAN+rVV10 single point, 17 runs (68 atoms): from 11 s (24 k-points) to 26 s (8 k-points, cell with vacuum) on 16 vCPUs, summing to 5.1 min.", "r²SCAN+rVV10 relaxation in a fixed cell, 7 runs (68 atoms): from 47 s (24 k-points, 10 steps) to 93 s (8 k-points, cell with vacuum, 14 steps) on 16 vCPUs, summing to 7.7 min.", "r²SCAN+rVV10 single point with band energies, 2 runs (68 atoms, 8 k-points, cell with vacuum): 47 s (bands at 12 k-points) and 75 s (bands at 48 k-points) on 16 vCPUs.", "HSE06 single point with band energies, 2 runs (68 atoms, bands at 2 k-points): 49 s (9 k-points) and 63 s (4 k-points, cell with vacuum) on 32 vCPUs (Intel Xeon).", "Together these used 5.0 vCPU-hours."]}}